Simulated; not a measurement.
{"material": "P6₃/mmc MnSb(10-10) on Pm-3m LuMg(100)", "family": "joints between two conductors", "design": {"substrate": "LuMg", "film": "MnSb", "fit": 1}, "method": "One abrupt interface between two stoichiometric slabs in vacuum, at 0 K, with the film strained to the substrate. Indices are on the axes of each space group's standard setting. Each crystal was relaxed beforehand in r²SCAN+rVV10 in VASP. The learned potential PET-MAD ranked its faces and endings, and with D3 chose the arrangement, and but for magnetic metals and some other magnets set the film's thinning and inner displacements and each slab's far face, which DFT holds as they are. r²SCAN+rVV10 in our DFT code (PAW, 480 eV, dipole correction) relaxed up to 6 Å on each side of the interface, and the same atoms of each slab alone, for up to three pairs of endings. The values are those of the pair with the highest work of separation less the cost of its two cuts, which is the potential's less what the bare slabs gain in DFT.", "check_against_measurements": {"summary": "The works were compared with published values for 30 pairs. The 6 pairs of solid elements, whose values rest on estimated surface energies, were 0.27 J/m² off (root mean square), but the 24 of a metal on a carbide, nitride or boride, mostly measured as liquid drops and then raised by 28% (the median by which the solid metals' calculated surface energies exceed their liquids' measured surface tensions), were 1.3 J/m² too high on average, and their differences hardly beat predicting none (1.15 against 1.26 J/m²). The work functions of 41 faces, nearly all of elements, were 0.31 eV off, and 0.11 eV too low on average. Works between other compounds, and the distance, are unchecked. About a fifth of the library was added after this comparison: most of its magnets, ordered alloys and semimetals, every crystal of over 24 atoms, and those with Pr, Nd or a noble gas.", "properties": {"work of separation": {"bar": "missed, with an error in a change of 1.18 J/m², against a bar of 0.45 and 1.44 for predicting no change", "least_change_taken_as_resolved": "1.45 J/m²"}, "contact potential": {"bar": "missed, with an error in a change of 0.41 eV, against a bar of 0.30 and 0.82 for predicting no change", "least_change_taken_as_resolved": "0.45 eV"}}}, "known_limit": "Where our DFT code holds a lanthanide's 4f shell in the core, it uses pslibrary's PAW files with an added f projector. That projector was set by agreement with VASP, so a repeat in VASP isn't wholly independent.", "warnings": ["r²SCAN often makes a magnetic metal's moments too large, as it may MnSb's.", "The 4f electrons of Lu are held in the core, as for a trivalent atom, by pslibrary's PAW files with an added f projector that was set by agreement with VASP.", "Nothing tests how far the two crystals would react in time, or whether this interface could be grown. Other faces, endings or oxygen contents can give very different values."], "caution": "Some of these results are doubtful; see the notes after them.", "substrate": {"formula": "LuMg", "space_group": "Pm-3m", "lattice_lengths_A": [3.71, 3.71, 3.71], "face": "(100)", "cells_in_the_ending": 1, "outer_planes_before_relaxing": "Lu, Mg at 1.9 Å", "on_the_relaxed_bare_face": "each element's outermost atom lies at a depth of 0.0 Å for Lu and 1.8 Å for Mg", "bare_work_function_eV": 3.24}, "film": {"formula": "MnSb", "space_group": "P6_3/mmc", "lattice_lengths_A": [4.125, 4.125, 5.763], "face": "(10-10)", "cells_in_the_ending": 1, "outer_planes_before_relaxing": "Sb, Mn₂ at 1.2 Å, Sb at 2.4 Å", "on_the_relaxed_bare_face": "each element's outermost atom lies at a depth of 0.0 Å for Sb and 1.2 Å for Mn", "note": "The lattice lengths are the unstrained crystal's, and the bare levels the strained film's.", "bare_work_function_eV": 4.75}, "fit": "6 cells of MnSb(10-10) on 10 of LuMg(100), with [1-210] along [012], in 137.6 Å² and 176 atoms; the film is strained by +0.5% and −4.0% in the plane and +1.9% along its normal", "values": {"work_of_separation_J_per_m2": 2.37, "shortest_distance_across_A": 2.85, "contact_potential_eV": 1.51}, "standard_errors": {}, "definitions": {"work_of_separation_J_per_m2": "The energy to part the interface into two relaxed slabs, with the film still strained.", "shortest_distance_across_A": "The shortest distance between an atom of the substrate and one of the film.", "contact_potential_eV": "The film's work function less the substrate's, on the bare faces that join."}, "search": ["the learned potential PET-MAD, with D3's dispersion, relaxed 32 placings of 2 pairs of endings, and has a work of separation of 3.15 J/m² for this one", "LuMg ends, before relaxing and in one cell of its face, in Lu, Mg at 1.9 Å", "MnSb ends, before relaxing and in one cell of its face, in Sb, Mn₂ at 1.2 Å, Sb at 2.4 Å", "the potential has no spin, and was given V in place of Mn", "in the search, magnetic MnSb kept its bulk's structure throughout"], "other_endings": [], "bonding": "shortest distance across 2.85 Å (Sb–Lu, the film's atom first); contacts within 1.17 times their covalent radii and 0.7 Å of both atoms' shortest: Sb–Lu 18.9 per nm² at 2.85–3.54 Å, Mn–Lu 20.3 per nm² at 2.97–3.63 Å", "magnetism": ["bulk MnSb is ferromagnetic, with 3.8 µB on Mn and 3.7 µB for each formula unit, which came lowest from 6 collinear starts in VASP's r²SCAN before it was relaxed, by 80 meV for each magnetic atom; longer and non-collinear orders weren't tried, and the real crystal's may differ", "in our DFT code's spheres, which differ from VASP's, its magnetic atoms nearest the interface have 3.5 to 3.8 µB on Mn, against 3.8 µB on Mn at the bare face; inside the slab they have 3.7 µB on Mn", "with spins started as in the bulk, the joined cell has 173.5 µB, and its parts 174.6"], "moments_of_the_structures_atoms_bohr_magnetons": [0.01, 0.06, 0.01, 0.02, -0.01, -0.02, 0.0, -0.11, 0.01, 0.05, 0.01, 0.03, -0.01, -0.02, -0.01, 0.01, 0.01, 0.05, 0.01, 0.02, -0.0, -0.01, 0.0, -0.03, 0.01, 0.06, 0.01, -0.0, -0.0, -0.02, -0.01, -0.05, 0.01, 0.05, 0.0, 0.01, -0.0, -0.02, -0.01, -0.07, 0.01, 0.05, 0.01, 0.02, -0.0, -0.04, 0.0, -0.07, 0.02, 0.05, 0.01, 0.01, -0.01, -0.04, 0.02, -0.05, 0.02, 0.06, 0.01, 0.02, -0.01, -0.03, 0.01, -0.05, 0.01, 0.05, 0.01, 0.02, -0.01, -0.02, 0.01, -0.05, 0.01, 0.06, 0.01, 0.02, -0.01, -0.03, 0.01, 0.02, -0.23, 3.91, 3.91, -0.17, -0.18, 3.71, 3.71, -0.17, -0.17, 3.7, 3.7, -0.15, -0.15, 3.51, 3.53, -0.06, -0.23, 3.91, 3.9, -0.17, -0.18, 3.71, 3.71, -0.17, -0.17, 3.73, 3.73, -0.15, -0.14, 3.75, 3.85, -0.06, -0.23, 3.91, 3.91, -0.17, -0.18, 3.71, 3.71, -0.17, -0.17, 3.73, 3.72, -0.15, -0.15, 3.8, 3.7, -0.07, -0.23, 3.91, 3.91, -0.17, -0.18, 3.71, 3.71, -0.17, -0.17, 3.72, 3.72, -0.15, -0.15, 3.82, 3.67, -0.06, -0.23, 3.9, 3.9, -0.17, -0.18, 3.71, 3.71, -0.17, -0.17, 3.72, 3.74, -0.15, -0.15, 3.61, 3.56, -0.06, -0.23, 3.91, 3.91, -0.17, -0.18, 3.71, 3.71, -0.17, -0.17, 3.73, 3.72, -0.15, -0.15, 3.61, 3.77, -0.07], "structure": {"cell_A": [[3.71, 7.419, 0.0], [-14.839, 7.419, 0.0], [0.0, 0.0, 43.2]], "symbols": "Mg Lu Mg Lu Mg Lu Mg Lu Mg Lu Mg Lu Mg Lu Mg Lu Mg Lu Mg Lu Mg Lu Mg Lu Mg Lu Mg Lu Mg Lu Mg Lu Mg Lu Mg Lu Mg Lu Mg Lu Mg Lu Mg Lu Mg Lu Mg Lu Mg Lu Mg Lu Mg Lu Mg Lu Mg Lu Mg Lu Mg Lu Mg Lu Mg Lu Mg Lu Mg Lu Mg Lu Mg Lu Mg Lu Mg Lu Mg Lu Sb Mn Mn Sb Sb Mn Mn Sb Sb Mn Mn Sb Sb Mn Mn Sb Sb Mn Mn Sb Sb Mn Mn Sb Sb Mn Mn Sb Sb Mn Mn Sb Sb Mn Mn Sb Sb Mn Mn Sb Sb Mn Mn Sb Sb Mn Mn Sb Sb Mn Mn Sb Sb Mn Mn Sb Sb Mn Mn Sb Sb Mn Mn Sb Sb Mn Mn Sb Sb Mn Mn Sb Sb Mn Mn Sb Sb Mn Mn Sb Sb Mn Mn Sb Sb Mn Mn Sb Sb Mn Mn Sb Sb Mn Mn Sb", "substrate_atoms": 80, "positions_from_the_learned_potential_A": [[-9.27, 9.27, 7.61], [-11.13, 7.42, 9.51], [-9.27, 9.27, 11.36], [-11.13, 7.42, 13.17], [-9.27, 9.27, 15.03], [-11.25, 7.51, 16.95], [-8.9, 9.13, 18.39], [-10.13, 5.86, 21.56], [-9.27, 12.98, 7.61], [-11.13, 11.13, 9.51], [-9.27, 12.98, 11.36], [-11.13, 11.13, 13.17], [-9.27, 12.98, 15.03], [-11.06, 11.11, 17.03], [-9.22, 13.17, 19.21], [-11.04, 8.87, 20.33], [-5.56, 5.56, 7.61], [-3.71, 11.13, 9.51], [-5.56, 5.56, 11.36], [-3.71, 11.13, 13.17], [-5.56, 5.56, 15.03], [-3.77, 11.07, 16.82], [-5.52, 5.38, 18.67], [-4.47, 10.48, 20.25], [-5.56, 9.27, 7.61], [-7.42, 7.42, 9.51], [-5.56, 9.27, 11.36], [-7.42, 7.42, 13.17], [-5.56, 9.27, 15.03], [-7.44, 7.19, 16.68], [-5.84, 8.94, 18.31], [-7.38, 7.11, 20.36], [-9.27, 5.56, 7.61], [-7.42, 11.13, 9.51], [-9.27, 5.56, 11.36], [-7.42, 11.13, 13.17], [-9.27, 5.56, 15.03], [-7.45, 11.23, 16.83], [-9.42, 5.57, 18.6], [-7.92, 10.28, 21.24], [-1.85, 5.56, 7.61], [-3.71, 3.71, 9.51], [-1.85, 5.56, 11.36], [-3.71, 3.71, 13.17], [-1.85, 5.56, 15.03], [-3.68, 3.71, 16.83], [-1.62, 5.4, 18.97], [-4.95, 3.74, 21.4], [-1.85, 9.27, 7.61], [-3.71, 7.42, 9.51], [-1.85, 9.27, 11.36], [-3.71, 7.42, 13.17], [-1.85, 9.27, 15.03], [-3.6, 7.32, 16.98], [-1.93, 9.37, 18.7], [-3.29, 7.22, 21.23], [-12.98, 9.27, 7.61], [-11.13, 14.84, 9.51], [-12.98, 9.27, 11.36], [0.0, 0.0, 13.17], [-12.98, 9.27, 15.03], [0.01, 0.08, 16.94], [-13.42, 9.66, 18.75], [-0.17, 0.92, 21.36], [1.86, 5.56, 7.61], [0.0, 3.71, 9.51], [1.86, 5.56, 11.36], [0.0, 3.71, 13.17], [1.85, 5.56, 15.03], [-0.01, 3.83, 16.69], [1.92, 5.66, 18.63], [1.57, 4.47, 21.41], [-1.85, 1.85, 7.61], [0.0, 7.42, 9.51], [-1.85, 1.85, 11.36], [0.0, 7.42, 13.17], [-1.85, 1.85, 15.03], [0.01, 7.5, 16.88], [-1.7, 2.25, 18.76], [0.2, 7.82, 20.29], [-7.22, 11.63, 35.59], [-11.24, 6.68, 34.38], [-8.77, 5.45, 34.38], [-6.6, 6.68, 33.17], [-10.0, 6.07, 31.95], [-10.31, 8.54, 30.74], [-7.84, 7.3, 30.74], [-7.53, 4.83, 29.53], [-7.22, 11.63, 28.31], [-11.24, 6.68, 27.1], [-8.77, 5.45, 27.1], [-6.6, 6.68, 25.89], [-10.0, 6.07, 24.67], [-8.46, 12.25, 23.46], [-5.98, 11.01, 23.46], [-7.53, 4.83, 22.24], [-2.27, 9.16, 35.59], [-6.29, 4.21, 34.38], [-3.82, 2.97, 34.38], [-1.66, 4.21, 33.17], [-5.06, 3.59, 31.95], [-5.37, 6.07, 30.74], [-2.89, 4.83, 30.74], [-2.58, 2.36, 29.53], [-2.27, 9.16, 28.31], [-6.29, 4.21, 27.1], [-3.82, 2.97, 27.1], [-1.66, 4.21, 25.89], [-5.06, 3.59, 24.67], [-3.51, 9.78, 23.46], [-1.04, 8.54, 23.46], [-2.58, 2.36, 22.24], [2.67, 6.68, 35.59], [-1.35, 1.74, 34.38], [-13.71, 7.92, 34.38], [-11.55, 9.16, 33.17], [-0.11, 1.12, 31.95], [-0.42, 3.59, 30.74], [-12.79, 9.78, 30.74], [-12.48, 7.3, 29.53], [2.67, 6.68, 28.31], [-1.35, 1.74, 27.1], [-13.71, 7.92, 27.1], [-11.55, 9.16, 25.89], [-0.11, 1.12, 24.67], [1.43, 7.3, 23.46], [-10.93, 13.48, 23.46], [-12.48, 7.3, 22.24], [-9.08, 7.92, 35.59], [-9.38, 10.39, 34.38], [-6.91, 9.16, 34.38], [-4.75, 10.39, 33.17], [-8.15, 9.78, 31.95], [-8.46, 12.25, 30.74], [-5.98, 11.01, 30.74], [-5.68, 8.54, 29.53], [-9.08, 7.92, 28.31], [-9.38, 10.39, 27.1], [-6.91, 9.16, 27.1], [-4.75, 10.39, 25.89], [-8.15, 9.78, 24.67], [-10.31, 8.54, 23.46], [-7.84, 7.3, 23.46], [-5.68, 8.54, 22.24], [-4.13, 5.45, 35.59], [-4.44, 7.92, 34.38], [-1.97, 6.68, 34.38], [0.2, 7.92, 33.17], [-3.2, 7.3, 31.95], [-3.51, 9.78, 30.74], [-1.04, 8.54, 30.74], [-0.73, 6.07, 29.53], [-4.13, 5.45, 28.31], [-4.44, 7.92, 27.1], [-1.97, 6.68, 27.1], [0.2, 7.92, 25.89], [-3.2, 7.3, 24.67], [-5.37, 6.07, 23.46], [-2.89, 4.83, 23.46], [-0.73, 6.07, 22.24], [0.82, 2.97, 35.59], [0.51, 5.45, 34.38], [-11.86, 11.63, 34.38], [-9.69, 12.87, 33.17], [1.74, 4.83, 31.95], [1.43, 7.3, 30.74], [-10.93, 13.48, 30.74], [-10.62, 11.01, 29.53], [0.82, 2.97, 28.31], [0.51, 5.45, 27.1], [-11.86, 11.63, 27.1], [-9.69, 12.87, 25.89], [1.74, 4.83, 24.67], [-0.42, 3.59, 23.46], [-12.79, 9.78, 23.46], [-10.62, 11.01, 22.24]], "relaxed_positions_A": [[-9.27, 9.27, 7.61], [-11.13, 7.42, 9.51], [-9.27, 9.27, 11.36], [-11.13, 7.42, 13.17], [-9.27, 9.27, 15.03], [-11.27, 7.52, 16.95], [-8.91, 9.11, 18.43], [-10.08, 5.83, 21.66], [-9.27, 12.98, 7.61], [-11.13, 11.13, 9.51], [-9.27, 12.98, 11.36], [-11.13, 11.13, 13.17], [-9.27, 12.98, 15.03], [-11.06, 11.09, 17.02], [-9.22, 13.13, 19.22], [-11.07, 8.82, 20.39], [-5.56, 5.56, 7.61], [-3.71, 11.13, 9.51], [-5.56, 5.56, 11.36], [-3.71, 11.13, 13.17], [-5.56, 5.56, 15.03], [-3.75, 11.09, 16.85], [-5.47, 5.41, 18.7], [-4.41, 10.66, 20.34], [-5.56, 9.27, 7.61], [-7.42, 7.42, 9.51], [-5.56, 9.27, 11.36], [-7.42, 7.42, 13.17], [-5.56, 9.27, 15.03], [-7.41, 7.19, 16.69], [-5.78, 8.99, 18.4], [-7.34, 7.09, 20.39], [-9.27, 5.56, 7.61], [-7.42, 11.13, 9.51], [-9.27, 5.56, 11.36], [-7.42, 11.13, 13.17], [-9.27, 5.56, 15.03], [-7.44, 11.24, 16.87], [-9.42, 5.62, 18.64], [-7.9, 10.29, 21.25], [-1.85, 5.56, 7.61], [-3.71, 3.71, 9.51], [-1.85, 5.56, 11.36], [-3.71, 3.71, 13.17], [-1.85, 5.56, 15.03], [-3.67, 3.7, 16.81], [-1.68, 5.39, 18.96], [-4.91, 3.75, 21.41], [-1.85, 9.27, 7.61], [-3.71, 7.42, 9.51], [-1.85, 9.27, 11.36], [-3.71, 7.42, 13.17], [-1.85, 9.27, 15.03], [-3.59, 7.32, 16.99], [-1.92, 9.36, 18.75], [-3.32, 7.25, 21.15], [-12.98, 9.27, 7.61], [-11.13, 14.84, 9.51], [-12.98, 9.27, 11.36], [0.0, 0.0, 13.17], [-12.98, 9.27, 15.03], [-0.0, 0.06, 16.94], [-13.4, 9.64, 18.76], [-0.13, 0.82, 21.28], [1.86, 5.56, 7.61], [0.0, 3.71, 9.51], [1.86, 5.56, 11.36], [0.0, 3.71, 13.17], [1.85, 5.56, 15.03], [-0.02, 3.83, 16.7], [1.91, 5.64, 18.64], [1.58, 4.43, 21.44], [-1.85, 1.85, 7.61], [0.0, 7.42, 9.51], [-1.85, 1.85, 11.36], [0.0, 7.42, 13.17], [-1.85, 1.85, 15.03], [-0.01, 7.49, 16.88], [-1.74, 2.2, 18.77], [0.17, 7.72, 20.34], [-7.21, 11.6, 35.59], [-11.22, 6.66, 34.37], [-8.75, 5.42, 34.37], [-6.59, 6.66, 33.16], [-9.99, 6.04, 31.95], [-10.3, 8.51, 30.73], [-7.82, 7.28, 30.73], [-7.51, 4.8, 29.52], [-7.21, 11.6, 28.31], [-11.23, 6.66, 27.12], [-8.73, 5.42, 27.12], [-6.57, 6.67, 25.91], [-9.97, 6.05, 24.77], [-8.45, 12.21, 23.62], [-5.94, 11.01, 23.55], [-7.42, 4.93, 22.53], [-2.26, 9.13, 35.59], [-6.28, 4.18, 34.37], [-3.8, 2.95, 34.37], [-1.64, 4.18, 33.16], [-5.04, 3.57, 31.95], [-5.35, 6.04, 30.73], [-2.88, 4.8, 30.73], [-2.57, 2.33, 29.52], [-2.26, 9.13, 28.31], [-6.27, 4.19, 27.09], [-3.8, 2.92, 27.1], [-1.65, 4.17, 25.92], [-5.01, 3.57, 24.68], [-3.47, 9.76, 23.49], [-1.01, 8.49, 23.38], [-2.46, 2.37, 22.15], [2.69, 6.66, 35.59], [-1.33, 1.71, 34.37], [-13.7, 7.89, 34.37], [-11.53, 9.13, 33.16], [-0.1, 1.09, 31.95], [-0.4, 3.57, 30.73], [-12.77, 9.75, 30.73], [-12.46, 7.28, 29.52], [2.69, 6.66, 28.31], [-1.35, 1.7, 27.09], [-13.69, 7.9, 27.1], [-11.54, 9.12, 25.89], [-0.13, 1.03, 24.69], [1.41, 7.21, 23.39], [-10.96, 13.39, 23.57], [-12.53, 7.14, 22.34], [-9.06, 7.89, 35.59], [-9.37, 10.37, 34.37], [-6.9, 9.13, 34.37], [-4.73, 10.37, 33.16], [-8.13, 9.75, 31.95], [-8.44, 12.22, 30.73], [-5.97, 10.99, 30.73], [-5.66, 8.51, 29.52], [-9.06, 7.89, 28.31], [-9.39, 10.36, 27.12], [-6.88, 9.14, 27.12], [-4.71, 10.36, 25.91], [-8.12, 9.79, 24.74], [-10.27, 8.52, 23.49], [-7.8, 7.39, 23.56], [-5.65, 8.63, 22.29], [-4.11, 5.42, 35.59], [-4.42, 7.89, 34.37], [-1.95, 6.66, 34.37], [0.21, 7.89, 33.16], [-3.19, 7.28, 31.95], [-3.5, 9.75, 30.73], [-1.02, 8.51, 30.73], [-0.71, 6.04, 29.52], [-4.11, 5.42, 28.31], [-4.42, 7.9, 27.1], [-1.94, 6.66, 27.09], [0.22, 7.89, 25.83], [-3.15, 7.29, 24.68], [-5.28, 6.15, 23.51], [-2.91, 4.78, 23.55], [-0.89, 5.86, 22.23], [0.83, 2.95, 35.59], [0.52, 5.42, 34.37], [-11.84, 11.6, 34.37], [-9.68, 12.84, 33.16], [1.76, 4.8, 31.95], [1.45, 7.28, 30.73], [-10.92, 13.46, 30.73], [-10.61, 10.99, 29.52], [0.83, 2.95, 28.31], [0.51, 5.43, 27.09], [-11.86, 11.59, 27.09], [-9.7, 12.84, 25.96], [1.71, 4.75, 24.69], [-0.43, 3.47, 23.56], [-12.79, 9.68, 23.46], [-10.56, 11.05, 22.27]], "largest_force_eV_per_A": 0.244}, "notes_on_the_results": {"warnings": ["The joined cell has rearranged, moving an atom of Lu in LuMg by 2.3 Å, and another search could end elsewhere.", "The crystals have begun to react or mix, and the values include that. These atoms have lost at least half of their shortest bonds to their own crystal, and are bonded to the other: 3 Lu of LuMg (from Mg to Sb).", "Relaxation hadn't settled in the joined cell (0.24 eV/Å)."]}, "run_times": ["structure search with the learned potential PET-MAD and D3 (176 atoms): 338 s on 16 vCPUs (AMD EPYC).", "r²SCAN+rVV10 relaxation of a slab in our DFT code, 3 runs (176 atoms): 4,381 to 6,964 s each on 60 vCPUs (AMD EPYC, Intel Xeon).", "r²SCAN+rVV10 single point of a slab in our DFT code (176 atoms): 8,931 s on 60 vCPUs (AMD EPYC).", "r²SCAN+rVV10 relaxation of a slab in our DFT code (80 atoms): 243 s on 16 vCPUs (Intel Xeon).", "r²SCAN+rVV10 single point of a slab in our DFT code (80 atoms): 152 s on 16 vCPUs (AMD EPYC).", "r²SCAN+rVV10 relaxation of a slab in our DFT code (96 atoms): 268 s on 16 vCPUs (AMD EPYC).", "r²SCAN+rVV10 single point of a slab in our DFT code (96 atoms): 114 s on 16 vCPUs (AMD EPYC).", "a step, with no result as it stopped with an error, 6 runs: 4 to 8 s each on 16 vCPUs (AMD EPYC, Intel Xeon)."]}